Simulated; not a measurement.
{"formula": "Ti3PS3", "space_group": "I4_132", "property": "optical response and colour of a metal", "method": {"name": "r²SCAN", "program": "dft", "known_error": "In our tests on 21 metals, its reflectance near 633 nm missed the measured one by 4 percentage points in the median, but by 19 to 28 in copper, TiN and AuAl₂, and in an earlier test by 38 in VN."}, "notes": ["The spectrum is that of independent particles, without local fields or spin–orbit coupling. The free electrons' damping isn't calculated, but taken as 0.1 eV. The transitions between bands are smeared by 0.1 eV, and their lifetimes, which would smooth peaks and dips, are left out.", "A reflectance is a flat surface's at normal incidence, and the colour is that of its mirror reflection in daylight. They and ε are means over polarisations. The film is free-standing and has that mean ε, and the sunlight is AM1.5G. The sphere is far smaller than the wavelength, and a value for a range is a mean over photon energy. The dip is the lowest clear local minimum from 390 to 750 nm, and its place is only rough.", "The lowest plasmon is taken as the first energy at which ε₁ rises through zero with an ε₂ under 2, or under 5 if that zero is sharp. The strongest peak of energy loss can lie far higher. Over 8 eV ε₁ often grazes zero, so the plasmon can be many eV wide, and another zero could have counted. Its energy hasn't been tested against measurement."], "values": {"unscreened_plasma_energy_of_free_electrons_eV": 0.97, "lowest_plasmon_eV": 20.81, "interband_onset_eV": null, "reflectance_percent": {"450 nm": 30, "550 nm": 40, "633 nm": 39, "650 nm": 39}, "permittivity_at_633_nm": {"ε1": 2.7, "ε2": 10}, "dip_in_reflectance": {"wavelength_nm": 430, "reflectance_percent": 28}, "interband_ε2": {"0.5 eV": 79, "0.75 eV": 59, "1 eV": 27, "1.25 eV": 15, "1.5 eV": 11, "2 eV": 10, "3 eV": 6.7, "5 eV": 9.0}, "colour_CIELAB": {"L*": 69, "a*": -4, "b*": 11, "C*": 12}, "sunlight_absorbed_by_an_opaque_piece_percent": 52, "daylight_through_a_10_nm_film_percent": 41, "absorption_of_a_small_sphere_in_water_um2_per_um3": {"400 to 700 nm": 20, "700 to 1350 nm": 9.8}, "mean_interband_ε2_from_800_to_2500_nm": 33}, "structure": {"cell": {"a": 9.856}, "sites": [["Ti", "24g", 0.125, 0.1203, 0.3703], ["P", "8a", 0.125, 0.125, 0.125], ["S", "24h", 0.125, 0.3748, 0.8752]], "relaxed_in": "r²SCAN", "starting_structure": "a calculated one from the Alexandria database"}, "ground_state": {"method": "r²SCAN", "program": "dft", "energy_above_hull_meV_per_atom": 51, "magnetic_order": "none"}, "notes_on_the_results": {"notes": ["The mean ε₁ first rises through zero at 0.59 eV, but with an ε₂ of 58 that is too damped to count as a plasmon. The lowest zero that is sharp, or has little loss, is the plasmon at 20.81 eV.", "Up to 8 eV, the mean ε₂ of the transitions between bands has a local peak of 11 at 4.2 eV. It is already over 1 at 0.3 eV, the lowest energy that is looked at, so no onset is given. A clear window, in which it stays under 1 just above the plasmon, is looked for only where the plasmon lies under 5 eV.", "Between 0.5 and 5 eV, a small sphere of it in water absorbs with its most prominent peak at 2.60 eV, where its cross-section for each volume is 25 μm² per μm³ and ε is 1.8 + 7.5i. By 5 eV that cross-section has risen further, to 49. The sphere's plasmon needs ε₁ near −3.5 and a small ε₂."]}, "run_times": {"this_property": ["r²SCAN single point with independent-particle optics (28 atoms, 5×5×5 k-mesh, 319 bands, k·p interpolation between the k-points): 3.0 min on 4 vCPUs (Intel Xeon)."]}}